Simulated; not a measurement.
{"formula": "ScV3O9", "space_group": "C2/c", "property": "spin–orbit splittings at the band edges", "method": {"name": "r²SCAN with spin–orbit coupling", "program": "dft", "known_error": "In our tests on 11 semiconductors with no atom heavier than tellurium, r²SCAN's split-off energies were typically 5% under the measured ones (in Carrier and Wei, arXiv:cond-mat/0403409), while its gaps are usually too narrow, and its spin splittings have had only one test against measurement (Sakano et al., arXiv:1205.3005)."}, "notes": ["The bands, and so the gap, were made self-consistent with spin–orbit coupling, with no atom moved.", "The crystal has an inversion, which with time reversal keeps every level twofold, so no band's spins are split.", "Coordinates of k are in the reciprocal axes of the conventional cell.", "The remaining notes are on the crystal's structure and ground state.", "In our tests on thirteen oxides of pentavalent V, the gap in r²SCAN was from 13% narrower than the measured one to 30% wider, and more often wider."], "values": {"r²SCAN_gap_without_the_coupling_eV": 2.97, "r²SCAN_gap_with_the_coupling_eV": 2.97, "valence_top_at": "near k = (0, 0.33, 0)", "conduction_bottom_at": "Γ", "valence_spin_splitting_meV": 0, "valence_spin_splitting_coefficient_α_eV_Å": 0, "conduction_spin_splitting_meV": 0, "conduction_spin_splitting_coefficient_α_eV_Å": 0}, "structure": {"cell": {"a": 14.39, "b": 7.134, "c": 10.293, "beta": 125.99}, "sites": [["Sc", "4c", 0.25, 0.25, 0], ["V", "4e", 0, 0.4683, 0.25], ["V", "8f", 0.1172, 0.1023, 0.1774], ["O", "4a", 0, 0, 0], ["O", "8f", 0.0698, 0.3236, 0.1935], ["O", "8f", 0.0976, 0.3986, 0.9019], ["O", "8f", 0.1575, 0.0309, 0.8341], ["O", "8f", 0.2251, 0.1281, 0.1627]], "relaxed_in": "r²SCAN", "starting_structure": "a calculated one from the Alexandria database"}, "ground_state": {"method": "r²SCAN", "program": "dft", "energy_above_hull_meV_per_atom": 0, "magnetic_order": "none"}, "notes_on_the_results": {"notes": ["Without the coupling, the conduction edge at Γ has three levels within 260 meV. With it, the second pair of levels there lies 174 meV higher than the first, and the third 261 meV higher. The closest fit to one threefold level has a split-off energy of 26 meV. That doesn't count as a value, since unrelated levels can fit so small an energy by chance.", "Without the coupling, the valence edge isn't a threefold level that lies clear of the other bands, so it gets no split-off energy."]}, "run_times": {"this_property": ["r²SCAN+SOC single point with band energies (26 atoms, 24 k-points, with a search for the band edges over many further k-points): 22 s on 16 vCPUs (AMD EPYC)."]}}